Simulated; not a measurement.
{"formula": "Sc7GaS5", "space_group": "Cmcm", "property": "band gap", "method": {"name": "HSE06, without phonons or spin–orbit coupling", "program": "dft", "known_error": "In our tests HSE06 closed several narrow gaps, of up to 0.3 eV, and an optical one of 0.75 eV. A zero can also be false where the real crystal has a lower symmetry."}, "notes": ["The calculation keeps the crystal's symmetry, so it could miss a gap that needs orbitals or charges to order, or atoms to pair."], "values": {"band_gap_eV": 0.0}, "structure": {"cell": {"a": 3.651, "b": 12.184, "c": 21.807}, "sites": [["Sc", "4c", 0, 0.4789, 0.25], ["Sc", "8f", 0, 0.0921, 0.6127], ["Sc", "8f", 0, 0.1826, 0.177], ["Sc", "8f", 0, 0.3607, 0.5359], ["Ga", "4c", 0, 0.8077, 0.25], ["S", "4a", 0, 0, 0], ["S", "8f", 0, 0.275, 0.0723], ["S", "8f", 0, 0.4516, 0.6412]], "relaxed_in": "r²SCAN", "starting_structure": "a calculated one from the Alexandria database"}, "ground_state": {"method": "r²SCAN", "program": "dft", "energy_above_hull_meV_per_atom": 5, "band_gap_eV": 0.0, "magnetic_order": "none"}, "run_times": {"this_property": ["HSE06 single point with band energies (26 atoms, 54 k-points, bands at 14 k-points): 1.8 min on 32 vCPUs (Intel Xeon)."]}}